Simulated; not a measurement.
{"formula": "Ba2Pt6GaSi", "space_group": "R-3m", "property": "electric field gradients and quadrupole couplings", "method": {"name": "r²SCAN", "program": "dft", "known_error": "These runs use's own PAW data, which differ from the ground state's."}, "notes": ["The gradients are for atoms at rest. Vzz is the tensor's principal value of largest size. A coupling is the size of eQVzz/h, for the isotope's tabulated quadrupole moment Q (Stone, IAEA, INDC(NDS)-0833, 2021).", "Spin–orbit coupling is left out, which can move the gradients at and beside Pt. In our tests it moved some heavy elements' by next to nothing, and Bi's in Bi₂Se₃ by over half.", "We haven't compared a gradient at Pt with measurement, so the known error doesn't cover it."], "caution": "Some of these results are doubtful; see the notes after them.", "values": {"sites": {"Ba": {"Vzz_1e21_V_per_m2": -7.58, "asymmetry": 0.0, "isotope": "137Ba", "quadrupole_coupling_size_MHz": 43.3, "highest_NQR_line_MHz": 21.6}, "Pt": {"Vzz_1e21_V_per_m2": 25.2, "asymmetry": 0.94, "Vzz_axis": "at 81° to its shortest bond (to Si)"}, "Ga": {"Vzz_1e21_V_per_m2": -12.3, "asymmetry": 0.0, "isotope": "69Ga", "quadrupole_coupling_size_MHz": 50.7, "highest_NQR_line_MHz": 25.3}, "Si": {"Vzz_1e21_V_per_m2": 4.56, "asymmetry": 0.0}}}, "structure": {"cell": {"a": 6.633, "c": 16.818}, "sites": [["Ba", "6c", 0, 0, 0.2919], ["Pt", "18h", 0.1361, 0.8639, 0.12], ["Ga", "3a", 0, 0, 0], ["Si", "3b", 0, 0, 0.5]], "relaxed_in": "r²SCAN", "starting_structure": "a calculated one from the Alexandria database"}, "ground_state": {"method": "r²SCAN", "program": "dft", "energy_above_hull_meV_per_atom": 32, "magnetic_order": "none"}, "notes_on_the_results": {"notes": ["By Löwdin's projections in the DFT code, Pt's d orbitals hold 9.07 electrons, and dxy + dx²−y² − (dxz + dyz)/2 − dz² is −0.15, with z along the axis of Vzz. These counts move charge from anions to cations, so they compare only between sites with like neighbours, and to about 0.03 electron. A positive imbalance makes Vzz more positive, but uneven p orbitals, which aren't counted, often outweigh it.", "The gradient at Pt is what is left of large parts that cancel.", "At Ba, Ga and Si, a coarser mesh of k-points may change the gradient by up to a quarter, or by 0.04 × 10²¹ V/m² where it is small.", "Where the asymmetry is near 1, Vzz's sign and axis say little."]}, "run_times": {"this_property": ["r²SCAN single point with electric field gradients (10 atoms, 2,000 k-points): 1.8 min on 4 vCPUs (Intel Xeon).", "r²SCAN single point with electric field gradients on a coarser k-mesh as a check (10 atoms, 1,024 k-points): 1.9 min on 4 vCPUs (Intel Xeon).", "r²SCAN single point (10 atoms, 432 k-points): 27 s on 4 vCPUs (AMD EPYC).", "Together these used 16 vCPU-minutes."]}}